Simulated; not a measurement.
{"formula": "MgAu8In2", "space_group": "C2/m", "property": "electric field gradients and quadrupole couplings", "method": {"name": "r²SCAN", "program": "dft", "known_error": "These runs use's own PAW data, which differ from the ground state's."}, "notes": ["The gradients are for atoms at rest. Vzz is the tensor's principal value of largest size. A coupling is the size of eQVzz/h, for the isotope's tabulated quadrupole moment Q (Stone, IAEA, INDC(NDS)-0833, 2021). A site's number counts its element's sites in the structure's order.", "Spin–orbit coupling is left out, which can move the gradients at and beside Au and In. In our tests it moved some heavy elements' by next to nothing, and Bi's in Bi₂Se₃ by over half."], "caution": "Some of these results are doubtful; see the notes after them.", "values": {"sites": {"Mg": {"Vzz_1e21_V_per_m2": -0.43, "asymmetry": 0.63, "isotope": "25Mg", "quadrupole_coupling_size_MHz": 2.09, "highest_NQR_line_MHz": 0.587}, "Au1": {"Vzz_1e21_V_per_m2": 4.64, "asymmetry": 0.02, "Vzz_axis": "at 47° to its shortest bond (to Au)", "isotope": "197Au", "quadrupole_coupling_size_MHz": 61.4, "highest_NQR_line_MHz": 30.7}, "Au2": {"Vzz_1e21_V_per_m2": 5.22, "asymmetry": 0.02, "Vzz_axis": "towards a neighbouring Mg", "isotope": "197Au", "quadrupole_coupling_size_MHz": 69.0, "highest_NQR_line_MHz": 34.5}, "Au3": {"Vzz_1e21_V_per_m2": -8.8, "asymmetry": 0.78, "Vzz_axis": "at 45° to its shortest bond (to Au)", "isotope": "197Au", "quadrupole_coupling_size_MHz": 116, "highest_NQR_line_MHz": 63.9}, "Au4": {"Vzz_1e21_V_per_m2": 7.42, "asymmetry": 0.67, "Vzz_axis": "at 46° to its shortest bond (to Mg)", "isotope": "197Au", "quadrupole_coupling_size_MHz": 98.1, "highest_NQR_line_MHz": 52.5}, "In": {"Vzz_1e21_V_per_m2": -5.83, "asymmetry": 0.94, "isotope": "115In", "quadrupole_coupling_size_MHz": 109, "highest_NQR_line_MHz": 16.8}}}, "structure": {"cell": {"a": 15.441, "b": 4.073, "c": 6.705, "beta": 107.86}, "sites": [["Mg", "2a", 0, 0, 0], ["Au", "4i", 0.0885, 0, 0.4481], ["Au", "4i", 0.1727, 0, 0.9194], ["Au", "4i", 0.3588, 0, 0.8], ["Au", "4i", 0.4603, 0, 0.2566], ["In", "4i", 0.2845, 0, 0.3437]], "relaxed_in": "r²SCAN", "starting_structure": "a calculated one from the Alexandria database"}, "ground_state": {"method": "r²SCAN", "program": "dft", "energy_above_hull_meV_per_atom": 24, "magnetic_order": "none"}, "notes_on_the_results": {"notes": ["At Au1, a coarser mesh of k-points changes the gradient by 7%.", "At Au2, a coarser mesh of k-points changes the gradient by 9%.", "At Au3, a coarser mesh of k-points changes the gradient by 7%.", "By Löwdin's projections in the DFT code, Au2's d orbitals hold 9.73 electrons, and dxy + dx²−y² − (dxz + dyz)/2 − dz² is −0.02, with z along the axis of Vzz; Au3's d orbitals hold 9.73 electrons, and dxy + dx²−y² − (dxz + dyz)/2 − dz² is +0.01, with z along the axis of Vzz; Au4's d orbitals hold 9.77 electrons, and dxy + dx²−y² − (dxz + dyz)/2 − dz² is −0.02, with z along the axis of Vzz. These counts move charge from anions to cations, so they compare only between sites with like neighbours, and to about 0.03 electron. A positive imbalance makes Vzz more positive, but uneven p orbitals, which aren't counted, often outweigh it.", "The gradient at Au1, Au2, Au3 and Au4 is less sure than the known error says. Those of linear gold(I) were 11 to 38% too small, and those of square-planar gold(III) up to 1.9 mm/s off, most of all where the measured one is near zero.", "At Mg and In, a coarser mesh of k-points may change the gradient by up to a quarter, or by 0.04 × 10²¹ V/m² where it is small.", "Where the asymmetry is near 1, Vzz's sign and axis say little.", "The remaining notes are on the crystal's structure and ground state.", "Another structure of this formula, one from Alexandria in space group Immm, lies 11 meV per atom below the crystal."]}, "run_times": {"this_property": ["r²SCAN single point with electric field gradients (11 atoms, 1,024 k-points): 28 s on 16 vCPUs (AMD EPYC).", "r²SCAN single point with electric field gradients on a coarser k-mesh as a check (11 atoms, 450 k-points): 91 s on 4 vCPUs (Intel Xeon).", "r²SCAN single point (11 atoms, 450 k-points): 29 s on 16 vCPUs (Intel Xeon).", "Together these used 21 vCPU-minutes."]}}